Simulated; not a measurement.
{"formula": "LaPd7P2", "space_group": "I4/mmm", "property": "relaxed structure and formation energy", "method": {"name": "r²SCAN", "program": "dft", "known_error": "On compounds other than oxides and halides in our tests, it missed measured formation enthalpies by 0.06 eV per atom and volumes by 1.6% on average. Its competing phases and elements may have used any of our builds. Put on one zero, their energies agreed within 0.13 meV per atom in nine of ten, but about one magnetic run in fifty ended in another state."}, "notes": ["The hull is built from a list of measured and predicted phases of these elements, in the same method. Most of those were relaxed by a learned potential and then loosely by DFT, which in a few left the potential's cell as it was.", "In our tests the cohesive energies of 22 transition metals missed by 0.4 eV per atom on average, and a compound carries its elements' errors in proportion.", "The states at the Fermi level are averaged over about 0.1 eV.", "A label such as Pd1 counts that element's sites, in the structure's order.", "The formation energy is relative to double hcp La, fcc Pd (ferromagnetic in r²SCAN, unlike the real metal; the moments lower that metal by about 10 meV per Pd atom) and black P (measured enthalpies usually start from red P or else from white P, which lies higher).", "Our list of phases has no other structure of this formula, so none was compared."], "values": {"formation_energy_eV_per_atom": -0.62, "energy_above_hull_meV_per_atom": 123, "cohesive_energy_eV_per_atom": 4.56, "band_gap_eV": 0.0, "states_at_fermi_level_per_eV_per_atom": 0.45, "unenhanced_sommerfeld_coefficient_mJ_per_K2_per_mol_of_atoms": 1.05, "density_g_per_cm3": 9.43, "volume_Å3_per_atom": 16.65, "magnetic_order": "none", "dimensions_of_bonding": 3, "is_polar": false, "nearest_neighbours_Å": {"Pd–P": 2.42, "La–Pd": 2.88}, "neighbours": {"La": "12 Pd (4 at 2.88 and 8 at 3.03 Å) [cuboctahedron]", "Pd1": "4 La at 2.88 Å and 8 Pd at 3.03 Å [cuboctahedron]", "Pd2": "4 P at 2.50 Å and 6 Pd (2 at 2.77 and 4 at 2.88 Å) [PdP₄ tetrahedron]", "Pd3": "2 P at 2.42 Å (114° apart), 7 Pd (1 at 2.77, 4 at 2.88 and 2 at 3.03 Å) and 2 La at 3.03 Å", "P": "8 Pd (4 at 2.42 and 4 at 2.50 Å) [PPd₈ cube]"}, "lowest_mixture_of_other_formulas": [{"formula": "La2Pd21P6", "space_group": "Fm-3m", "share_of_atoms": 0.756, "formation_energy_eV_per_atom": -0.677, "structure_is_from": "Alexandria"}, {"formula": "LaPd3P", "space_group": "Aea2", "share_of_atoms": 0.196, "formation_energy_eV_per_atom": -0.986, "structure_is_by_analogy": true}, {"formula": "La2Pd8P", "space_group": "Amm2", "share_of_atoms": 0.048, "formation_energy_eV_per_atom": -0.81, "structure_is_from": "OQMD"}], "energy_above_that_mixture_meV_per_atom": 123}, "structure": {"cell": {"a": 4.073, "c": 20.073}, "sites": [["La", "2a", 0, 0, 0], ["Pd", "2b", 0, 0, 0.5], ["Pd", "4d", 0, 0.5, 0.25], ["Pd", "8g", 0, 0.5, 0.1119], ["P", "4e", 0, 0, 0.3226]], "relaxed_in": "r²SCAN", "before_relaxation": {"source": "a guess, made by putting other elements into a known structure and scaling its cell", "space_group": "I4/mmm", "cell": {"a": 4.084, "c": 20.314}, "sites": [["La", "2a", 0, 0, 0], ["Pd", "2b", 0, 0, 0.5], ["Pd", "4d", 0, 0.5, 0.25], ["Pd", "8g", 0, 0.5, 0.099], ["P", "4e", 0, 0, 0.3278]]}}, "notes_on_the_results": {"notes": ["DFT reaches this structure both by itself and after a learned potential has taken the relaxation's first steps. No distortion of lower symmetry was looked for, except any that an order of spins or orbitals brings, so the crystal may be unstable against one.", "Through its 4 P, Pd2 shares edges with 6 Pd, and corners with 16 Pd (Pd–P–Pd 108 to 177°). Through its 2 P, Pd3 shares an edge with 1 Pd, and corners with 12 Pd (Pd–P–Pd 73 to 177°). That count leaves out La.", "No lower state came from starting with parallel or opposed spins."]}, "run_times": {"relaxation_and_ground_state": ["The learned potential PET-MAD, first guess at the structure, which DFT may not use (10 atoms): 12 s on 4 vCPUs (AMD EPYC).", "r²SCAN single point, 10 runs: from 10 s (10 atoms, 243 k-points, light settings) to 34 s (20 atoms, 100 k-points, spin-polarised, light settings) on 4 vCPUs (AMD EPYC), summing to 2.8 min.", "r²SCAN single point, 2 runs (20 atoms, 100 k-points, spin-polarised, light settings): 16 s each on 16 vCPUs (AMD EPYC).", "r²SCAN relaxation (10 atoms, 243 k-points, 6 steps): 10 s on 16 vCPUs (AMD EPYC).", "r²SCAN relaxation (10 atoms, 100 k-points, 6 steps): 17 s on 4 vCPUs (AMD EPYC).", "r²SCAN single point with band energies (10 atoms, 256 k-points, bands at 157 k-points): 13 s on 16 vCPUs (AMD EPYC).", "Together these used 28 vCPU-minutes."]}}